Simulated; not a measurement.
{"formula": "Mg2Ge3O8", "space_group": "C2/m", "property": "point defect", "of": {"defect": "Li on Mg's site"}, "method": {"name": "r²SCAN supercell at one k-point, searched from several starting structures in PBEsol, relaxed in VASP, given its energies by single points in our DFT code, corrected for its size, and set against HSE06's band edges", "program": "VASP 6.6.1 for the supercells' structures, with our DFT code for their energies, our DFT code for the band edges and the permittivity, and pydefect 0.10.1 for the correction", "known_error": "Twenty-four acceptors' levels were 0.26 eV from measured ones on average, and mostly too deep, and localised holes were up to 0.8 eV too deep; formation energies were 0.5 eV off for Schottky and Frenkel pairs, nearly all in halides, and a like calculation of neutral oxygen vacancies was 0.8 eV off. All those tests but the oxygen vacancies' had VASP's energies for the supercells, and not our DFT code's. The cells weren't relaxed again in our DFT code, which would usually change the energies only slightly. A capture's relaxation and emission peak are more sensitive to that."}, "notes": ["Charges from +3 to −1 were calculated, in a supercell of 78 atoms whose images lie 9.8 Å apart. There, at one mean-value k-point, away from Γ, VASP relaxed 14 defect structures with PBEsol, and then, with r²SCAN, the best at each charge that the defect held. A relaxation stops, often at its first step in the second functional, once it is predicted to gain under 4 meV more in the first or 8 meV in the second, and that gain is counted. One that runs out of steps may have up to 50 meV left. The size correction (after Kumagai and Oba) uses a static permittivity of 7.5 to 10.8 by axis.", "The remaining notes are on the crystal's structure and ground state.", "The gap in r²SCAN is typically 20 to 30% too narrow, by our tests."], "caution": "Some of these results are doubtful; see the notes after them.", "values": {"host_band_gap_eV": 5.32, "stable_charges": [0, -1], "further_charges_may_be_stable": true, "transition_levels": [{"charges": "0/-1", "above_valence_band_eV": 1.66, "below_conduction_band_eV": 3.66, "kind": "hole localised at the defect"}], "formation_energy_with_fermi_level_at_valence_band_top_eV": {"+1": null, "0": 1.55, "-1": 3.21}, "formation_energy_with_fermi_level_in_mid_gap_eV": 0.55, "growth_for_these_energies": {"favours_the_defect": "most", "chemical_potentials_from_elements_at_0_K_eV": {"Li": -3.12, "Mg": -5.2}, "in_equilibrium_with": ["the phases into which the crystal would decompose, in its place", "O₂ gas at 1000 K and 1 bar", "solid GeO₂ from the Materials Project", "solid MgGeO₃ from the Materials Project", "solid Li₄Ge₅O₁₂ from the Materials Project"]}, "unpaired_electrons": {"0": 1, "-1": 0}, "capture_of_a_carrier": {"charge_before": 0, "captures": "electron", "zero_phonon_line_eV": 3.66, "relaxation_energy_eV": 1.26, "mean_phonon_energy_meV": 68, "huang_rhys_factor": 18.6, "classical_barrier_to_nonradiative_capture_eV": 1.13, "emission_peak_if_radiative_eV": 2.39, "emission_width_at_300_K_eV": 0.74}}, "structure": {"cell": {"a": 9.912, "b": 5.691, "c": 4.882, "beta": 102.67}, "sites": [["Mg", "4i", 0.2874, 0, 0.8953], ["Ge", "2a", 0, 0, 0], ["Ge", "4h", 0, 0.2603, 0.5], ["O", "4i", 0.0999, 0, 0.3728], ["O", "4i", 0.3946, 0, 0.5992], ["O", "8j", 0.1135, 0.2262, 0.8697]], "relaxed_in": "r²SCAN", "starting_structure": "a calculated one from the Alexandria database"}, "ground_state": {"method": "r²SCAN", "program": "our DFT code", "energy_above_hull_meV_per_atom": 37, "magnetic_order": "none"}, "notes_on_the_results": {"notes": ["Aligned by the mean electrostatic potential, HSE06's valence-band top lies 0.87 eV below r²SCAN's, and its conduction-band bottom 0.32 eV above r²SCAN's, whose gap is 4.13 eV with the supercell's settings. Unless it is said below, a deep level stays put while those edges move, so its depth changes by that edge's shift.", "The formation energies and levels are from single points in our DFT code with r²SCAN, at the same k-point, on the structures that VASP relaxed: the perfect cell's and the defect's at charges of +2, +1, 0 and −1, and also as the trapped hole distorts it. The elements' energies are our DFT code's too, as the chemical potentials are. The structures, the spins, the orbitals that decide which states count and the relaxation that follows a capture are VASP's. So are r²SCAN's own gap and band edges above, and the energy by which the perfect crystal traps a carrier, which therefore compares only roughly with the energies here.", "At the level (0/−1) the hole is localised on a single O (one with 2 Ge and 1 Li neighbours). Its energy is taken from the orbital that it empties, in the distorted cell with that orbital filled, since r²SCAN would spread it out, and moves with the valence-band top from r²SCAN to HSE06. It isn't known whether the defect can turn positive, since no starting structure put a second hole into the first one's distortion.", "At a charge of −1, it has 5 O at 1.94 to 2.22 Å, where Mg had 5 O at 1.97 to 2.13 Å. At a charge of 0 the defect has the localised hole. 82% of its orbital is on one O. The O's 2 bonds to Ge, of 1.83 Å, lengthen by 0.12 Å, and its bond to Li, of 1.94 Å, lengthens by 0.13 Å.", "At a charge of +1 it or the atoms near it can rearrange, but the best such structure that was found didn't come out stable: it has 5 O at 1.96 to 2.21 Å, where Mg had 5 O at 1.97 to 2.13 Å, and 2 O atoms have moved 0.6 to 0.7 Å off their sites, and two O have formed a bond of 1.55 Å.", "These energies put the crystal 37 meV per atom above its competing phases of other formulas, so it is taken as level with them, which narrows the chemical potentials' range or fixes them.", "At a charge of 0 the defect can capture an electron from the conduction-band bottom, which frees 3.66 eV. The atoms then move, by 1.6 amu^½ Å in mass-weighted distance, and give 1.26 eV to phonons, so the emission peaks at 2.39 eV. Of that relaxation, 0.40 eV is the correction for the cell's size, mostly for the ions' polarisation beyond it. The motion and its forces are only those within the cell. By the forces that set off that motion, the phonons' mean energy is 68 meV, and so the Huang–Rhys factor is 19. That makes the band 0.69 eV wide at half its height in the cold, and 0.74 eV at 300 K. The two states' parabolas cross 1.1 eV up, which is the classical barrier to capture without light. Any error in HSE06's gap passes into these energies. Stiff modes rule the phonons' mean energy, so the Huang–Rhys factor is a lower bound. In our tests in GaN, this method's emission peaks were 0.15 to 0.9 eV too low.", "By this method a hole also traps itself in the perfect crystal, by 0.92 eV, so no more than the rest of its depth binds it to the defect.", "O₂ is taken as no richer than at 1000 K and 1 bar, and all else is at 0 K. With the Fermi level less than 2.11 eV below the conduction-band bottom its energy is below zero, so it would form until it had pushed the Fermi level back.", "Only the nearest neighbours are listed, so longer bonds may be left out. HSE06 often makes so wide a gap too narrow, by a few tenths of an eV or, in the widest, by over 2 eV, so levels may lie further from one edge or both than is given, and one just inside the true gap may be missed. The edges' error also passes into the formation energies of charged states, and of those with a shallow or localised carrier.", "With two or more holes, this defect may have a lower structure than the search found, since two O atoms can then bond, and not every pair was tried. So the values that this is likeliest to change aren't given, and the others are for the structures that were found."]}, "run_times": {"this_property": ["Our DFT code, r²SCAN single point, 7 runs: from 5 s (13 atoms, 64 k-points) to 60 s (78 atoms, 1 k-point, spin-polarised) on 4 vCPUs, summing to 3.4 min.", "Our DFT code, HSE06 single point with band energies (13 atoms, 48 k-points, bands at 1 k-point): 29 s on 16 vCPUs (AMD EPYC).", "Our DFT code, r²SCAN single point with band energies, 2 runs (13 atoms, 150 k-points): 8 s (bands at 4 k-points) and 15 s (bands at 16 k-points) on 4 vCPUs (Intel Xeon).", "Our DFT code, r²SCAN DFPT Γ-point phonons, permittivity and Born charges with their ground state (13 atoms, 64 k-points, further k-points of its own for the field's response): 82 s on 4 vCPUs (Intel Xeon Platinum 8259CL).", "pydefect, finite-size charge corrections, 24 runs: 2 to 4 s each on 4 vCPUs (AMD EPYC), summing to 54 s.", "Its runs, timed or not, include those on the perfect crystal, and any on an element, but not those behind its hull of competing phases."]}}